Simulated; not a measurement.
{"formula": "Sc5Ir4Ag", "space_group": "P4/mmm", "property": "surface energy and work function", "of": {"face": "(1 0 0)", "terminations": ["4 Ir (out of Ir4Ag), with 5 Sc at 1.59 Å beneath it as cut", "Ag (out of Ir4Ag), with 5 Sc at 1.59 Å beneath it as cut"]}, "method": {"name": "r²SCAN on a slab", "program": "dft", "known_error": "In our r²SCAN tests, work functions were 0.2 eV too low on average and up to 0.7 (37 faces of 16 crystals), and five elements' mean surface energies within 21% of measurement; compounds' are untested."}, "notes": ["The surface stress is rough: in our test on one face of a metal, it went from 0.8 to 1.9 N/m with the mesh and the thickness.", "The cut shares one plane's atoms unevenly between the two sides, and a face that ends in a whole plane can have very different values.", "The slab's two sides differ, so its energy and stress are their means, and any pair of numbers is in the order of the terminations.", "The slab is bare and stoichiometric. A learned potential (PET-OMat) chose its cut and starting positions, from which r²SCAN relaxed it, with its middle held. A reconstruction may have been missed, and no other thickness was tried.", "The values leave out spin–orbit coupling."], "values": {"mean_surface_energy_J_per_m2": 2.26, "work_function_eV": [4.09, 3.79], "mean_tensile_surface_stress_averaged_over_directions_N_per_m": 0.8, "outer_atoms_move_out_from_slab_middle_A": [{"Ir": -0.36}, {"Ag": 0.05}]}, "structure": {"cell": {"a": 3.179, "c": 17.065}, "sites": [["Sc", "1a", 0, 0, 0], ["Sc", "2g", 0, 0, 0.1916], ["Sc", "2g", 0, 0, 0.3843], ["Ir", "2h", 0.5, 0.5, 0.0963], ["Ir", "2h", 0.5, 0.5, 0.2906], ["Ag", "1d", 0.5, 0.5, 0.5]], "relaxed_in": "r²SCAN", "starting_structure": "a calculated one from the Open Quantum Materials Database", "slab": {"atoms": 40, "thickness_A": 12.7, "surface_cell": {"a": 3.18, "b": 17.07, "gamma": 90.0}}}, "ground_state": {"method": "r²SCAN", "program": "dft", "energy_above_hull_meV_per_atom": 0, "magnetic_order": "none"}, "notes_on_the_results": {"notes": ["The cut breaks 29.5 Sc–Ir (2.76 to 2.81 Å), 9.2 Sc–Sc (3.18 Å), 7.4 Ir–Ir (3.18 Å), 7.4 Sc–Ag (2.99 Å) and 1.8 Ag–Ag (3.18 Å) bonds per nm², for the two new faces together.", "Another cut of this face gives 2.32 J/m², as the mean of its two sides."]}, "run_times": {"this_property": ["The learned potential PET-OMat, first guess at the structure, which DFT may not use (10 atoms): 11 s on 4 vCPUs (AMD EPYC).", "The learned potential PET-OMat, screening and relaxations of candidate slabs, 3 runs (at most 112 atoms): from 26 s (1 face) to 1.9 min (15 faces) on 16 vCPUs, summing to 3.3 min.", "r²SCAN relaxation in a fixed cell, 4 runs (cell with vacuum): from 19 s (10 atoms, 144 k-points, 4 steps) to 2.7 min (40 atoms, 36 k-points, 7 steps) on 16 vCPUs, summing to 5.7 min.", "r²SCAN single point (10 atoms, 289 k-points, cell with vacuum): 70 s on 4 vCPUs (Intel Xeon).", "r²SCAN single point, 6 runs: from 23 s (10 atoms, 1,156 k-points) to 3.0 min (40 atoms, 68 k-points, cell with vacuum) on 16 vCPUs (Intel Xeon), summing to 9.6 min.", "Together these used 5.0 vCPU-hours.", "These runs were for 4 cuts of its faces together."]}}